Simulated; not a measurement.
{"title": "HF splitting its H–F bond, from starts over ZrF₅ and O, on fluorinated monoclinic ZrO₂(-111), with 18.0 F per nm²", "sort": "a cation's further halogenation", "process": "chemical etching, by neutral molecules or atoms in a vacuum, with no ions, light or solvent", "equation": "*ZrF₅ + HF(g) → *ZrF₅–F + H (on 1 O)", "notation": "A star marks an atom that is bound to the rest of the solid, a dot a dangling bond, and (g) one molecule or atom in the gas. A cation is written with every halogen that touches it, shared ones included, and without its other anions, so that isn't its valence.", "surface": "fluorinated monoclinic ZrO₂(-111), with 18.0 F per nm².", "molecules": ["HF, hydrogen fluoride"], "series": [{"series": "A molecule parts over two of the surface's atoms (the proton's relay: none; the surface: fluorinated monoclinic ZrO₂(-111), with 18.0 F per nm²; the site: 1; the cation's halogens: F₅; the atoms to which its halves are drawn: Zr and O)", "what_changes": "the etchant", "here": "HF"}, {"series": "A molecule parts over two of the surface's atoms (the etchant: HF; the surface: fluorinated monoclinic ZrO₂(-111), with 18.0 F per nm²; the site: 1; the cation's halogens: F₅; the atoms to which its halves are drawn: Zr and O)", "what_changes": "the proton's relay", "here": "none"}, {"series": "A molecule parts over two of the surface's atoms (the etchant: HF; the proton's relay: none; the cation's halogens: F₅; the atoms to which its halves are drawn: a cation and O)", "what_changes": "the surface and its site", "here": "fluorinated monoclinic ZrO₂(-111), with 18.0 F per nm²; site 1, Zr and O"}], "method": {"slab": "The slab was cut from the bulk crystal, with 3 trilayers, of which the lowest is held. Some of the top layer's O were each exchanged for two F, at places that were sought with the learned potential PET-MAD and ranked in r²SCAN+rVV10. That layer is an oxyfluoride, with about a quarter of the F below the surface. Its back has the same ending, which is held too. For this record DFT relaxed all but the 48 held atoms of the slab's 132 (Zr₃₆O₄₈F₄₈), in a periodic cell of 11.97 by 12.18 Å at 114° (1.33 nm²) that is 25 Å high. The cell's sides and the held atoms' places were set beforehand, with our DFT code, another plane-wave PAW code.", "dft": "Plane-wave PAW DFT in VASP 6.6.1, with a cutoff of 500 eV, the Γ point alone, Gaussian smearing of 0.01 eV and a dipole correction. Each gas is one molecule in a box, at the same cutoff. The PAW datasets are VASP's F_GW_new, H_GW, O_GW_new and Zr_sv_GW, whose projectors are applied in real space on slabs. Structures were converged on r²SCAN+rVV10's own forces, to 0.03 eV/Å unless a doubt says otherwise, by our optimiser, in which a learned potential only chooses the next point. Each energy is then a single point from a fresh start, with its total moment held at a whole number. Where a closed shell on a slab had orbitals that polarise easily, or a narrow gap, a start with opposed moments was tried too, and a triplet if that won, if the gap was narrow or, in r²SCAN+rVV10, if one atom had filled and empty levels close together. A molecule with a small gap was tried at other total moments. Other methods began from r²SCAN+rVV10's moments, and on a slab kept an open shell's total. The lowest state is given, and that search can miss a lower one. The values in HSE06-D3(BJ), rev-vdW-DF2 and RPBE are such single points on r²SCAN+rVV10's structures, and not those methods' own minima or saddles. RPBE has no dispersion term, so can put a state that dispersion binds, as it does a large adsorbed molecule, far too high. Short launches in RPBE start each run, seed its spins, and print the charges of r²SCAN+rVV10's orbitals, which they then hold still. Their energies and forces, of which VASP can warn, aren't used. HSE06's exact exchange is on VASP's coarser grid (PRECFOCK = Fast), which by an estimate puts about 1% of such cases off by 0.02 to 0.05 eV, or over 10% of a small value.", "search": "Paths were searched with the potential PET-MAD (PET-MAD-S 1.6, learned from r²SCAN without spin), with D3(BJ) added. From 3 choices of reacting atoms it relaxed 101 poses with the bonds half made, tried to climb from 9 of them to saddles, and drove the bonds from 10 other starts, and found 6 paths, repeats included. 4 of the lowest paths were then tried in DFT. The record gives one that runs downhill from the gas if there is one, and otherwise the lowest, preferring those without side reactions. Each saddle has a negative curvature in DFT, and was followed down on both sides. A lower path, or another reaction altogether, may exist. Any barrier between the gas and the path's start wasn't searched for in DFT. Beside those counts, a second search from 26 new starts, with another learned potential, offered DFT two further paths.", "zero_point_terms": "They are harmonic, from the vibrations of 6 atoms at and around the reacting bonds, with all the others held. DFT's are from central differences of 0.03 Å, which soften the turning of an X–H, so that a free H₂'s or HF's reads up to about 200i cm⁻¹. "}, "known_errors": ["This sort of step hasn't been checked against measurements. Where 17 saddles from the same search were set against experiments, mostly for small molecules on silicon and metals, r²SCAN+rVV10's energy from the gas was off by 0.38 eV on average (70% of their mean size), and too low in 16. These checks, and any counts of repeated searches, are from calculations in our DFT code, another code. The quickest 26 of 28 steps that were searched afresh in both codes had the same sort of outcome, though in one a search found only a part of the path. Their r²SCAN+rVV10 barriers and other energies differed by a mean 0.018 eV (under 2%), and by at most 0.05 eV but for two reaction energies (0.13 and 0.28 eV), whose searches probably found different products. The other 2 weren't compared.", "In a random 44 steps with a whole barrier, a harder search from another seed moved that by a mean 0.04 eV (3%), and lowered no highest saddle by over 0.05 eV, but in two it found only a barrier 0.3 or 0.5 eV (5 or 48%) higher. Of eight with a partial or stray path, it lowered one by 1.05 eV (75% of those barriers' mean). Of 11 with no barrier, it gave a saddle in one. ", "Energies are electronic ones, extrapolated to no smearing, with no zero-point, thermal or entropy terms and no spin–orbit coupling. They hold for this slab and coverage, and the slab's size wasn't varied for this case."], "doubts": ["Some of these results are doubtful; see the notes after them."], "reacting_bonds": {"mechanism_searched": "The molecule's F goes to Zr. Its H is drawn towards O, but may end elsewhere.", "site_and_mechanism": "over two bonded atoms", "bonds_to_form": ["Zr112–F133"], "bonds_to_break": ["F133–H134"], "pairs_that_the_search_drew_together": ["O109–H134"], "bonds_free_to_break_or_stay": ["Zr112–O109"]}, "outcome": "One saddle was found on the path.", "values": [{"quantity": "barrier", "definition": "The energy of the saddle less that of the adsorbed complex. The path itself starts 0.39 eV above the latter, and no barrier between those two was calculated.", "eV": {"r²SCAN+rVV10": 1.57, "HSE06-D3(BJ)": 1.63, "rev-vdW-DF2": 1.46, "RPBE": 1.11}}, {"quantity": "saddle's energy from the gas", "definition": "The energy of the saddle less that of the reactants apart. It's negative where the saddle lies below the gas's level.", "eV": {"r²SCAN+rVV10": 0.78, "HSE06-D3(BJ)": 0.96, "rev-vdW-DF2": 0.85, "RPBE": 1.12}}, {"quantity": "reverse barrier", "definition": "The energy of the saddle less that of the path's end.", "eV": {"r²SCAN+rVV10": 0.24, "HSE06-D3(BJ)": 0.32, "rev-vdW-DF2": 0.33, "RPBE": 0.74}}, {"quantity": "adsorption energy", "definition": "The energy of the adsorbed complex less that of the reactants apart. It's negative where the gas binds, before it reacts. Only places near the reacting sites were searched.", "eV": {"r²SCAN+rVV10": -0.79, "HSE06-D3(BJ)": -0.67, "rev-vdW-DF2": -0.62, "RPBE": 0.01}}, {"quantity": "reaction energy", "definition": "The energy of the path's end less that of the reactants apart. It's negative where the step releases energy. The product is the minimum in which this path ends, and may not be the lowest.", "eV": {"r²SCAN+rVV10": 0.54, "HSE06-D3(BJ)": 0.64, "rev-vdW-DF2": 0.51, "RPBE": 0.38}}, {"quantity": "reaction energy to the lowest product found", "definition": "The energy of the same bond's splitting, to the lowest product of a separate search over sites and conformers, which a learned potential proposed and DFT relaxed. No path to that product was calculated. This case's series take this value. Its route or site: over two bonded atoms. In it O86 is bonded to H134, Zr66, Zr99 and Zr112; F133 is bonded to Zr112 and Zr103; H134 is bonded to O86. The lowest product also has Zr103–F128 formed, and Zr108–F126 parted, which its energy includes. In the lowest product H134 lies 2.0 Å under Zr112, where it may not get directly from the gas. r²SCAN+rVV10 chose that product, and in RPBE the record's other one is lower.", "eV": {"r²SCAN+rVV10": 0.12, "HSE06-D3(BJ)": 0.32, "rev-vdW-DF2": 0.28}}], "notes": ["No rate is given, since the barrier or the vibrations that were calculated don't support one."], "states": {"about": "All of these are r²SCAN+rVV10's, unless a key names another method. An atom's number is its place in the cell, and a bonded neighbour is any atom within about 1.3 times the sum of the covalent radii, which at a saddle can be a mere contact. Energies count from the surface before the step, with any arriving gas far away. An imaginary wavenumber is from DFT's curvature along a direction that the optimiser's model gave, so its size is roughly a lower limit. Stiff vibrations are the harmonic ones above 1300 cm⁻¹, of the atoms around the reacting bonds alone. A slab's gap and edges are those of the whole thin slab at its k-points, surface states and underside included, so they aren't the material's own. Where a molecule has no bound empty level, its LUMO is a state of its box. The dipole is the whole cell's, and is positive where its positive end is on top. Bader's charges are from VASP's smooth valence density, in basins that critic2 found, and in tests lay up to 0.23 e from those of our DFT code (about 6% of Si's, and 10% of H's). ", "in_order": [{"state": "the surface before the step", "is": "a minimum", "lengths_Å": {"Zr112–O109": 2.03}, "bonded_neighbours_Å": {"O109": "Zr103 1.97, Zr112 2.03, Zr107 2.16", "Zr112": "F131 1.89, F102 2.20, F118 2.23, F121 2.33, F117 2.41, O109 2.03, O88 2.17, O86 2.19"}, "bader_charges_e": {"O109": -1.27, "Zr112": 2.78}, "gap_eV": {"r²SCAN+rVV10": 4.71, "HSE06-D3(BJ)": 5.85}, "band_edges_from_the_vacuum_eV": {"r²SCAN+rVV10": {"highest_filled": -9.63, "lowest_empty": -4.92}, "HSE06-D3(BJ)": {"highest_filled": -10.5, "lowest_empty": -4.65}}, "dipole_e_Å": 0.02}, {"state": "the arriving gas", "is": "a molecule of HF", "stiff_vibrations_per_cm": [4055], "bonded_neighbours_Å": {"F133": "H134 0.92", "H134": "F133 0.92"}, "bader_charges_e": {"F133": -0.77, "H134": 0.77}, "homo_lumo_gap_eV": {"r²SCAN+rVV10": 9.72, "HSE06-D3(BJ)": 10.73}}, {"state": "the adsorbed complex", "is": "a minimum off the path, the lowest that was found with the gas whole, which may lie at another site", "energy_eV": -0.79, "lengths_Å": {"F133–H134": 1.0, "F133–Zr103": 2.27, "H134–F128": 1.36}, "stiff_vibrations_per_cm": [2625], "bonded_neighbours_Å": {"Zr103": "O109 1.98, O82 2.05, O91 2.31, F124 2.04, F115 2.09, F94 2.16, F133 2.27, F100 2.40", "F128": "Zr107 2.00", "F133": "H134 1.00, Zr103 2.27", "H134": "F133 1.00"}, "bader_charges_e": {"Zr103": 2.77, "F128": -0.71, "F133": -0.77, "H134": 0.78, "sum over the atoms from the gas": 0.0}, "gap_eV": {"r²SCAN+rVV10": 4.69, "HSE06-D3(BJ)": 5.83}, "dipole_e_Å": 0.04, "other_bonds_since_the_reactants": "Zr103–F133 formed"}, {"state": "the path's start", "is": "a minimum", "energy_eV": -0.4, "lengths_Å": {"Zr112–F133": 2.39, "F133–H134": 0.97, "O109–H134": 2.57, "Zr112–O109": 2.07}, "other_bonds_since_the_reactants": "Zr106–F124 parted"}, {"state": "the saddle", "is": "a saddle", "energy_eV": 0.78, "lengths_Å": {"Zr112–F133": 1.99, "F133–H134": 1.46, "O109–H134": 1.04, "Zr112–O109": 2.23}, "angles_deg": {"H134–F133–Zr112": 81, "O109–Zr112–F133": 66}, "stiff_vibrations_per_cm": [2595], "bonded_neighbours_Å": {"O109": "H134 1.04, Zr103 2.06, Zr107 2.22, Zr112 2.23", "Zr112": "F131 1.87, F133 1.99, F118 2.13, F121 2.24, F102 2.28, F117 2.30, O109 2.23, O88 2.61", "F133": "Zr112 1.99", "H134": "O109 1.04"}, "bader_charges_e": {"O109": -1.36, "Zr112": 2.81, "F133": -0.67, "H134": 0.71, "sum over the atoms from the gas": 0.04}, "gap_eV": {"r²SCAN+rVV10": 4.64, "HSE06-D3(BJ)": 5.78}, "dipole_e_Å": -0.13, "other_bonds_since_the_reactants": "O86–Zr112, O88–Zr112 and Zr106–F124 parted"}, {"state": "the path's end", "is": "a minimum", "energy_eV": 0.54, "lengths_Å": {"Zr112–F133": 1.88, "F133–H134": 2.03, "O109–H134": 0.99, "Zr112–O109": 2.26}, "stiff_vibrations_per_cm": [3405], "bonded_neighbours_Å": {"O109": "H134 0.99, Zr103 2.14, Zr107 2.19, Zr112 2.26", "Zr112": "F131 1.87, F133 1.88, F118 2.10, F121 2.19, F117 2.24, F102 2.63, O109 2.26", "F133": "Zr112 1.88", "H134": "O109 0.99"}, "bader_charges_e": {"O109": -1.37, "Zr112": 2.8, "F133": -0.63, "H134": 0.72, "sum over the atoms from the gas": 0.09}, "gap_eV": {"r²SCAN+rVV10": 4.56, "HSE06-D3(BJ)": 5.7}, "dipole_e_Å": -0.13, "other_bonds_since_the_reactants": "O86–Zr103 formed, and O86–Zr112, O88–Zr112, Zr106–F124 and Zr107–F125 parted"}]}, "structures": {"about": "Positions in Å of the reacting groups and the atoms that hold them, with the vacuum along +z. The minima and saddles are r²SCAN+rVV10's. The slab is periodic in its plane, so two bonded atoms may be printed a cell apart.", "the path's start": "Zr103 10.02 -0.34 14.69; Zr107 7.61 2.01 14.74; O109 9.66 1.58 14.77; Zr112 10.55 3.37 15.30; F133 10.30 2.02 17.25; H134 10.52 1.09 17.14", "the saddle": "Zr103 10.09 -0.37 14.69; Zr107 7.56 2.10 14.73; O109 9.66 1.57 15.23; Zr112 10.56 3.55 15.73; F133 10.23 2.39 17.31; H134 9.71 1.51 16.26", "the path's end": "Zr103 10.38 -0.03 14.51; Zr107 7.65 2.14 14.59; O109 9.66 1.79 15.37; Zr112 10.43 3.71 16.29; F133 10.04 2.61 17.76; H134 9.46 1.38 16.25"}, "notes_on_the_results": {"doubts": ["Another proposed path, which might be lower, came to nothing in DFT. It reacted in another way first.", "On this path Zr112 moves by 1.2 Å and parts from O88 and O86, so the values include pulling it from its site. The molecule may split more easily in another way."]}, "run_times": ["search for the step's paths with the learned potential PET-MAD and D3(BJ), 2 runs (134 atoms): 2,250 to 4,772 s each on 16 vCPUs (AMD EPYC, Intel Xeon).", "starts for a second search with the learned potential PET-MAD and D3(BJ) (134 atoms): 387 s on 8 vCPUs (AMD EPYC).", "searches for saddles and their ends with a learned potential, and not DFT (134 atoms): 87 s on one shared H100.", "single points on a second search's paths with the learned potential PET-MAD and D3(BJ) (134 atoms): 158 s on 4 vCPUs (AMD EPYC).", "r²SCAN+rVV10 relaxation in VASP, with the learned potential PET-MAD choosing the steps, 5 runs (132 to 134 atoms): 590 to 1,504 s each on 32 vCPUs (AMD EPYC, Intel Xeon).", "r²SCAN+rVV10 single point in VASP, after a rough start in RPBE, 11 runs (132 to 134 atoms): 302 to 655 s each on 32 vCPUs (AMD EPYC, Intel Xeon).", "r²SCAN+rVV10 relaxation of a molecule in VASP, with the learned potential PET-MAD choosing the steps (2 atoms): 112 s on 8 vCPUs (AMD EPYC).", "r²SCAN+rVV10 single point of a molecule in VASP, after a rough start in RPBE (2 atoms): 94 s on 8 vCPUs (AMD EPYC).", "r²SCAN+rVV10 search for saddles and their ends in VASP, with the learned potential PET-MAD choosing the steps, 2 runs (134 atoms): 5,821 to 15,874 s each on 32 vCPUs (AMD EPYC).", "search for the lowest product with the learned potential PET-MAD and D3(BJ) (134 atoms): 643 s on 16 vCPUs (AMD EPYC).", "rev-vdW-DF2 single point in VASP, after a rough start in RPBE, 7 runs (132 to 134 atoms): 294 to 530 s each on 16 vCPUs (AMD EPYC, Intel Xeon).", "RPBE single point in VASP, after a rough start in RPBE, 7 runs (132 to 134 atoms): 269 to 476 s each on 16 vCPUs (AMD EPYC, Intel Xeon).", "HSE06-D3(BJ) single point in VASP, after a rough start in RPBE, 7 runs (132 to 134 atoms): 1,900 to 3,364 s each on 32 vCPUs (AMD EPYC, Intel Xeon).", "rev-vdW-DF2 single point of a molecule in VASP, after a rough start in RPBE (2 atoms): 34 s on 8 vCPUs (AMD EPYC).", "RPBE single point of a molecule in VASP, after a rough start in RPBE (2 atoms): 20 s on 8 vCPUs (AMD EPYC).", "HSE06-D3(BJ) single point of a molecule in VASP, after a rough start in RPBE (2 atoms): 30 s on 8 vCPUs (AMD EPYC).", "r²SCAN+rVV10 force constants by finite differences in VASP, 6 runs (132 to 134 atoms): 3,168 to 7,285 s each on 32 vCPUs (AMD EPYC, Intel Xeon).", "r²SCAN+rVV10 force constants by finite differences in VASP (2 atoms): 263 s on 8 vCPUs (AMD EPYC)."]}